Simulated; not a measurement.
{"formula": "ZrVF6", "space_group": "Fm-3m", "property": "quasiparticle band gap", "method": {"name": "G₀W₀ from r²SCAN, without phonons or spin–orbit coupling, but for the values that name the coupling", "program": "VASP 6.6.1", "known_error": "In our tests on 16 magnetic insulators of 3d metals, G₀W₀ from r²SCAN missed the measured gap, mostly an optical one, by 0.35 eV on average and by 1.1 at worst, and was usually too narrow."}, "notes": ["The d orbitals of V are filled as in the ground state, but neither r²SCAN nor G₀W₀ has a U.", "Whether the gap is direct is judged in the zone of the magnetic cell, which is twice as large as the crystal's primitive cell and folds its bands.", "Excitations within a partly filled d shell can absorb light far below this gap.", "VASP gives the quasiparticle levels, in the ground state's magnetic order, and our own scripts extrapolate them in k-points and basis and interpolate them between k-points.", "The remaining notes are on the crystal's structure and ground state.", "r²SCAN+U can choose the wrong magnetic order, or give one to a crystal that really has none."], "structure": {"cell": {"a": 8.162}, "sites": [["Zr", "4a", 0, 0, 0], ["V", "4b", 0.5, 0.5, 0.5], ["F", "24e", 0.2467, 0, 0]], "relaxed_in": "r²SCAN+U (U = 1 eV on V)", "starting_structure": "a measured one from the Crystallography Open Database"}, "values": {"band_gap_eV": 3.95, "gap_type": "indirect, but nearly direct", "least_direct_gap_eV": 4.01, "numerical_error_eV": 0.17, "band_gap_with_spin_orbit_eV": 3.94, "band_gap_in_r²SCAN_eV": 1.88, "quasiparticle_weight_at_valence_top": 0.63, "quasiparticle_weight_at_conduction_bottom": 0.71}, "ground_state": {"method": "r²SCAN+U", "program": "our DFT code", "energy_above_hull_meV_per_atom": 2, "band_gap_eV": 2.37, "magnetic_order": "antiferromagnetic"}, "notes_on_the_results": {"notes": ["By their charge within the atoms' spheres, the states at the top are 81% V d, and those at the bottom 56% Zr d. In these runs r²SCAN's own gap is 1.88 eV. The electrons' permittivity ε∞, in the RPA on r²SCAN's orbitals, is 2.6 on the finest mesh. The quasiparticles' weights Z are 0.63 at the top and 0.71 at the bottom.", "Convergence: meshes of 2, 8 and 18 k-points, with the screening and the empty bands cut off at 100 eV, put the two edge states 4.05 eV apart. Extrapolating the mesh changes that by 0.00 eV, and extrapolating the basis by −0.10 eV. These steps are numerical, and only their sum is G₀W₀'s gap. The basis's effect was found on a coarse mesh, in the chemical cell with parallel spins, with cutoffs of up to 390 eV, and carried to these states by a fit on their orbitals. The gap's numerical error is about ±0.17 eV, mostly from the basis.", "With spin–orbit coupling and the spins along c, the gap is 3.94 eV. The shifts are those of like states in PBEsol+U, at the edges' k-points and others near them in energy. They are found in a fixed potential, so any reordering of the d orbitals is left out. Self-consistent r²SCAN+U was tried first, but didn't finish, or didn't reach this state or find its like levels."]}, "run_times": {"this_property": ["Our DFT code, r²SCAN+U single point with band energies (16 atoms, 216 k-points, bands at 4 k-points, spin-polarised): 8 s on 16 vCPUs (AMD EPYC)."]}}